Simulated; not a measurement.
{"formula": "KB5O6(OH)4·2H2O", "space_group": "Aea2", "property": "piezoelectric response", "method": {"name": "r²SCAN+rVV10, from the Berry phases and stresses of strained cells, the Born charges and the vibrations at Γ, at 0 K, with the response to a field in r²SCAN", "program": "dft", "known_error": "In our tests of r²SCAN on three crystals like wurtzite, d₃₃ was 2 to 20% from the measured one, and a soft crystal's coefficients, or those whose electrons' and atoms' parts largely cancel, can be much further off."}, "notes": ["The H nuclei's zero-point motion is left out, and can change the response greatly where a hydrogen bond is short or a group of atoms turns easily.", "The coefficients are the independent ones of one domain, in Voigt's notation, with x along a and y in the plane of a and b. e is for a held strain, and d for a free crystal. Both change sign in the inverted crystal.", "The remaining notes are on the crystal's structure and ground state.", "The gap in r²SCAN+rVV10 is typically 20 to 30% too narrow, by our tests."], "caution": "Some of these results are doubtful; see the notes after them.", "values": {"largest_longitudinal_e_C_per_m2": 0.07, "largest_longitudinal_d_pC_per_N": 6.1, "largest_shear_d_pC_per_N": 10.3, "size_of_hydrostatic_d_pC_per_N": 0.6, "largest_longitudinal_g_mV_m_per_N": 177, "largest_thickness_coupling_k2_percent": 0.3, "largest_shear_thickness_coupling_k2_percent": 1.5, "largest_clamped_film_e31f_C_per_m2": 0.11, "largest_harvesting_figure_GPa": 0.32, "e_C_per_m2": {"e15": -0.01, "e24": -0.08, "e31": -0.02, "e32": -0.04, "e33": 0.04}, "d_pC_per_N": {"d15": -1.4, "d24": -7.6, "d31": -0.5, "d32": -5.1, "d33": 6.1}, "elastic_constants_GPa": {"C11": 82.5, "C12": 7.2, "C13": 9.0, "C22": 46.7, "C23": 32.2, "C33": 34.6, "C44": 10.3, "C55": 4.9, "C66": 7.6}}, "structure": {"cell": {"a": 10.951, "b": 11.071, "c": 8.826}, "sites": [["K", "4a", 0, 0, -0.0017], ["H", "8b", 0.0119, 0.2427, 0.2699], ["H", "8b", 0.0237, 0.3566, 0.1639], ["H", "8b", 0.1609, 0.1721, 0.7295], ["H", "8b", 0.251, 0.3147, 0.1442], ["B", "4a", 0, 0, 0.4025], ["B", "8b", 0.1909, 0.0949, 0.3071], ["B", "8b", 0.2067, 0.4454, 0.9996], ["O", "8b", 0.0145, 0.1736, 0.7571], ["O", "8b", 0.0672, 0.0855, 0.3051], ["O", "8b", 0.0836, 0.4305, 1.0003], ["O", "8b", 0.215, 0.3851, 0.5917], ["O", "8b", 0.2379, 0.0268, 0.9031], ["O", "8b", 0.2486, 0.1742, 0.2135]], "relaxed_in": "r²SCAN+rVV10", "starting_structure": "a calculated one from the Materials Project"}, "ground_state": {"method": "r²SCAN+rVV10", "program": "dft", "energy_above_hull_meV_per_atom": 6, "magnetic_order": "none"}, "notes_on_the_results": {"notes": ["The longitudinal e is largest in size along (x, y, z) = (0.00, 0.85, 0.52), at −0.07 C/m². Of that, +0.04 comes from the electrons with the atoms held, and −0.11 from the atoms' shifts.", "A plate's most nearly longitudinal thickness vibration has a coupling k² of up to 0.3%, with the plate's normal along (x, y, z) = (0.00, 0.85, 0.53). Along it, the static permittivity with the cell held is 4.3, and the stiffness against stretching is 48 GPa. A shear thickness vibration's k² is up to 1.5%, with the normal along b. Its motion is along (x, y, z) = (0.00, 0.00, 1.00), with an e of 0.08 C/m² in size and a stiffness at zero field of 10.3 GPa. The static permittivity along that normal is 4.5.", "In a film that its substrate holds in the plane, the transverse coefficient e₃₁,f, which is the charge on its faces for a stretch in the plane, is up to 0.11 C/m² in size, with the film's normal along (x, y, z) = (0.00, 0.79, 0.62). With that normal, e₃₁,f is +0.11 C/m² for a stretch along (x, y, z) = (0.00, −0.62, 0.79), against 0.00 for one across that. Of the +0.11, −0.03 comes from the electrons with the atoms held, and +0.14 from the atoms' shifts. The harvesting figure e₃₁,f²/ε is up to 0.32 GPa, with the normal along (x, y, z) = (0.00, 0.78, 0.62), where the film's relative permittivity is 4.3.", "In size, the largest longitudinal d is 6.1 pC/N, along c. The largest voltage coefficient g of a plate with electrodes on its faces, which is d over the free crystal's permittivity, both along its normal, is 177 mV m/N, along c. The largest shear coefficient of any cut is 10.3 pC/N in size, with the field along (x, y, z) = (0.00, 0.52, 0.86), and the shear in a plane that contains the field. The hydrostatic coefficient, which is the polarisation that an equal pressure on all sides gives, is 0.6 pC/N in size. For a field along the polar axis, in whichever sense gives the larger result, the least of the three principal strain coefficients is −5.1 pC/N.", "No total e here reaches 0.1 C/m², and two programs' values can differ by 0.02 C/m², so e and the figures that follow from it are rough.", "The remaining notes are on the crystal's structure and ground state.", "Learned potentials relaxed some other structures of this formula and put them higher, and DFT didn't calculate them, so one may still be lower."]}, "run_times": {"this_property": ["r²SCAN+rVV10 finite-difference Γ-point phonons with their ground state (52 atoms, 24 k-points): 14 min on 16 vCPUs (Intel Xeon).", "r²SCAN DFPT permittivity and Born charges with their ground state (52 atoms, 24 k-points, further k-points of its own for the field's response): 25 s on 16 vCPUs (AMD EPYC).", "r²SCAN+rVV10 single point with Berry-phase polarisation, 7 runs (52 atoms, 48 k-points): 8 to 34 s each on 16 vCPUs, summing to 2.0 min.", "Together these used 4.5 vCPU-hours."]}}